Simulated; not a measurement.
{"fragment": "P", "formula": "P", "face": "Ir(211)", "about": "Part of a survey of atoms and small clusters of C, B, Si and P, some with N or O, which a precursor or co-reactant might leave in the thermal atomic layer deposition of Ir on itself. The slab was cut from the crystal at rev-vdW-DF2's lattice (a = 3.859 Å), and is 8.5 Å thick, with its lowest 50% of atoms held. It has (111) terraces three atoms wide, between (100) steps. In rev-vdW-DF2's tests of this slab with Cl, CO and an adatom, a finer k-mesh than the energies' moved an energy of adsorption by up to 0.008 eV (0.4%), a wider cell (where the site was the same) by 0.009 eV (0.5%), and more held layers by 0.02 eV (1.2%), where the percentages are of those energies' mean size.", "method": "Plane-wave PAW DFT. rev-vdW-DF2 made the structures and vibrations, from starts that learned potentials proposed, and r²SCAN+rVV10, optB88-vdW and RPBE are single points on those structures. optB88-vdW is close kin to rev-vdW-DF2, so their agreement shows little, and RPBE has no dispersion, so it binds large fragments too weakly. A star marks what is adsorbed. Each fragment is alone in its cell on a clean face, where a film that grows is crowded and rough. Energies are electronic, with no zero-point energy unless they say so. The slab is Ir72, with its lowest 36 atoms held, in a cell of 1.09 nm² by 22.5 Å, with a dipole correction. Its k-mesh is 2×2 shifted for structures and 3×3 shifted for energies, which are extrapolated from a Gaussian smearing of 0.2 eV. Each energy had a search for lower electronic states. rev-vdW-DF2's also tested for a magnet, and the other methods have spin only where it found one. Free molecules and solids were relaxed in rev-vdW-DF2 too, in cells and meshes of their own, and each method has one cutoff for them and the slab. Atoms count as bonded within 1.22 times the sum of their covalent radii plus 0.1 Å, and hollows of different stacking aren't told apart. Wavenumbers are with the slab held still, so by the reduced mass the stretch of a bond to one of its atoms is too low, by up to about half where that atom is much the lighter.", "search": "The learned potential PET-MAD relaxed 32 starts, which were made by docking it at random sites. Another learned potential relaxed 48 more starts. DFT relaxed 2 of the proposed structures.", "known_errors": ["Against 9 binding energies of H, O and small molecules on Ru, Rh and Ir, derived from measurements, the mean absolute error was 0.33 eV (29% of the mean size) in rev-vdW-DF2, 0.49 (43%) in r²SCAN+rVV10, 0.33 (29%) in optB88-vdW and 0.29 (25%) in RPBE. In rev-vdW-DF2, all of them were too strong. RPBE's error is mostly that of NH₃ and two alkanes, which it binds too weakly or not at all. In rev-vdW-DF2, 7 differences between them of over 0.2 eV (0.61 on average) were 25% off, and 100% had the right sign. So rev-vdW-DF2 missed our pass mark (0.2 eV and 25%, with differences under 50% off and 85% right in sign). Trends between faces are barely tested. No measured case had a halogen, a precursor or a large ligand, or was on Mo or a compound.", "No measured case had B, Si, P, a bare cluster or a C–C scission, and the error in an energy of formation grows with each atom.", "A random 75 early fragments were searched again, about three times as hard and from another seed. In rev-vdW-DF2 that found a state over 0.1 eV lower (3% of a mean formation energy) in 6 of them, by at most 0.8 eV. The larger ones among them had had about 50 to 65 starts on PET-MAD, where later ones have 112."], "formation_energy_eV": {"reaction": "PH3(g) → P* + 1.5 H2(g)", "rev-vdW-DF2": -2.8, "r²SCAN+rVV10": -3.07, "optB88-vdW": -2.61, "RPBE": -2.3, "range": "0.77 eV, 29% of their mean size (0.46 eV without RPBE)", "signs": "agree"}, "in_rev-vdW-DF2": {"bonded": "P to 4 Ir", "bonds_to_the_slab_Å": {"P1–Ir(s)": [2.39, 2.39, 2.41, 2.42]}, "bader_charge_e": 0.11, "work_function_eV": {"clean": 5.53, "with_it": 5.51}, "d_band_centre_of_the_bonded_atoms_when_clean_eV": -2.06, "largest_move_of_a_slab_atom_Å": 0.06, "wavenumbers_cm-1": "204 233 290", "poses_and_their_eV_above_it_on_the_structures_mesh": [["P to 4 Ir", 0.0], ["P to 3 Ir", 0.53]], "structure_Å": "P1 0.00 0.00 0.58; Ir(s) 1.37 -0.51 -1.34; Ir(s) -0.78 1.24 -1.34; Ir(s) -2.25 -0.58 0.03; Ir(s) -0.11 -2.32 0.03"}, "run_times": ["a search for a fragment's poses with the learned potential PET-MAD (73 atoms): 34 s on 16 vCPUs (AMD EPYC).", "relaxations with a learned potential, and not DFT (73 atoms): 3 s on one shared H100.", "rev-vdW-DF2 relaxation of a slab, 3 runs (72 to 73 atoms): 37 to 59 s each on 16 vCPUs (AMD EPYC).", "rev-vdW-DF2 single point on a slab, with a search for lower electronic states, 3 runs (72 to 73 atoms): 26 to 522 s each on 16 vCPUs (AMD EPYC, Intel Xeon).", "r²SCAN+rVV10 single point on a slab, with a search for lower electronic states, 2 runs (72 to 73 atoms): 144 to 165 s each on 16 vCPUs (AMD EPYC).", "optB88-vdW single point on a slab, with a search for lower electronic states, 2 runs (72 to 73 atoms): 40 to 189 s each on 16 vCPUs (AMD EPYC, Intel Xeon).", "RPBE single point on a slab, with a search for lower electronic states, 2 runs (72 to 73 atoms): 47 to 104 s each on 16 vCPUs (AMD EPYC).", "rev-vdW-DF2 force constants of an adsorbate by finite differences in the DFT code (73 atoms): 109 s on 16 vCPUs (Intel Xeon)."]}